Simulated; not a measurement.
{"formula": "MnONH", "space_group": "R3m", "property": "effective masses", "method": {"name": "r²SCAN+rVV10 without spin–orbit coupling or phonons, as the bare bands' conductivity masses, averaged over each edge's carriers at 300 K", "program": "The DFT code and BoltzTraP2 26.3.1", "known_error": "We have no test on magnets or on bands as narrow as its holes', whose masses depend strongly on the functional, and whose real carriers often hop as small polarons."}, "notes": ["A carrier's mass is the harmonic mean over directions.", "The distance to the next band is the least at one k-point, among the states within 0.1 eV of the edge.", "The moments are held in their order, which a real crystal may have lost at 300 K. Another order, even of nearly the same energy, can halve or double a heavy mass.", "The remaining notes are on the crystal's structure and ground state.", "Without a U, the gap in r²SCAN+rVV10 of a compound with moments on an open d shell can be several times too narrow.", "r²SCAN+rVV10 can choose the wrong magnetic order, or give one to a crystal that really has none."], "values": {"electron_mass_mₑ": 1.9, "electron_masses_by_direction_mₑ": {"in the ab plane": 1.3, "along c": 14}, "electron_density_of_states_mass_mₑ": 5.5, "effective_density_of_conduction_states_at_300_K_per_cm3": 3.3e+20, "distance_to_the_next_conduction_band_of_its_spin_eV": 0.75, "hole_mass_mₑ": 5.7, "hole_masses_by_direction_mₑ": {"in the ab plane": 4.0, "along c": 37}, "hole_density_of_states_mass_mₑ": 19, "effective_density_of_valence_states_at_300_K_per_cm3": 2e+21, "distance_to_the_next_valence_band_of_its_spin_eV": 0.0}, "structure": {"cell": {"a": 2.884, "c": 14.441}, "sites": [["Mn", "3a", 0, 0, 0], ["O", "3a", 0, 0, 0.4022], ["N", "3a", 0, 0, 0.5989], ["H", "3a", 0, 0, 0.5272]], "relaxed_in": "r²SCAN+rVV10", "starting_structure": "a calculated one from the Alexandria database"}, "ground_state": {"method": "r²SCAN+rVV10", "program": "dft", "energy_above_hull_meV_per_atom": 55, "magnetic_order": "antiferromagnetic"}, "notes_on_the_results": {"notes": ["Two bands of one spin meet at the valence top, to within 5 meV.", "The magnetic cell is twice as large as the crystal's primitive cell. That folds the bands, so the next band can be the same one, brought from another wavevector."]}, "run_times": {"this_property": ["r²SCAN+rVV10 single point with band energies, 5 runs (8 atoms, 800 k-points, spin-polarised): from 10 s to 22 s (both of those: bands at 320 k-points) on 16 vCPUs, summing to 76 s.", "BoltzTraP2, band interpolation and Boltzmann transport (8 atoms, 12 bands, 595 irreducible k-points): 18 s on 4 vCPUs (AMD EPYC).", "Together these used 21 vCPU-minutes."]}}